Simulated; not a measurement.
{"formula": "CsAs4F13", "space_group": "I-4", "property": "lattice thermal conductivity", "of": {"temperature_K": 600}, "method": {"name": "the phonons' Boltzmann equation with three-phonon, four-phonon and isotope scattering, and wave-like tunnelling between branches, on forces from r²SCAN", "program": "The DFT code, phono3py 4.13 and FourPhonon 1.3, with our own scripts for the force constants", "known_error": "In our tests near 300 K, some in PBEsol, crystals that were too anharmonic for this method or had imaginary modes came out at 0.3 to 4 times the measured value."}, "notes": ["An element's sites are numbered in the order in which the structure lists them.", "Wavevectors q are in the reciprocal axes of the conventional cell.", "The remaining notes are on the crystal's structure and ground state.", "The gap of a halide in r²SCAN is typically 25 to 35% too narrow, by our tests."], "caution": "Some of these results are doubtful; see the notes after them.", "structure": {"cell": {"a": 9.503, "c": 6.759}, "sites": [["Cs", "2a", 0, 0, 0], ["As", "8g", 0.0137, 0.3055, 0.4844], ["F", "2c", 0, 0.5, 0.25], ["F", "8g", 0.0764, 0.1658, 0.6367], ["F", "8g", 0.0835, 0.6463, 0.9237], ["F", "8g", 0.1141, 0.2409, 0.2885]], "relaxed_in": "r²SCAN", "starting_structure": "a measured one from the Crystallography Open Database"}, "values": {"conductivity_W_per_m_K": null}, "ground_state": {"method": "r²SCAN", "program": "dft", "energy_above_hull_meV_per_atom": 0, "magnetic_order": "none"}, "notes_on_the_results": {"notes": ["The conductivity isn't settled, since at 600 K the calculated widths of its phonons are on average 54.4% of their frequencies, counting none as over 100%, and we trust this perturbation theory only up to 8%. Without four-phonon scattering, whose calculated rates are unsure once they are so high, the mean width would be 19.5%. The fitted force constants give no imaginary phonon.", "The solution itself came to 0.76 W/(m K), as a mean over directions. That and the figures below may be far off, and count as no values. In our tests, crystals that were too anharmonic mostly came out at 0.4 to 0.9 times their measured conductivities, but CuI at 4 times. The force constants were fitted to the forces in 78 randomly displaced supercells, with Born charges found by perturbation theory with r²SCAN.", "By direction, the solution came to 0.69 W/(m K) in the plane of a and b, and 0.89 along c.", "The heat capacity is 2.32 MJ/(m³ K). In displacements as large as classical thermal motion's, the cubic forces are 27% of the harmonic ones. The strongest bonds set that figure, which says little of a loosely held atom. Over all the modes, most of which carry little heat, the phonons' widths are on average 54.4% of their frequencies, and would be 19.5% without four-phonon scattering. Four-phonon collisions make 57% of the scattering of those that carry the heat.", "Half of the heat is carried by phonons below 28 cm⁻¹, and nine tenths below 276, in a spectrum that reaches 687 and whose widest gap runs from 344 to 541. Half is carried by free paths of over 0.34 nm, in modes that hold 1.0% of the heat capacity. Half is carried by phonons that are faster than 1.3 km/s, and half by those that live longer than 0.28 ps. These medians follow whichever modes still carry the heat, so more scattering can raise them.", "By frequency, in steps of 100 cm⁻¹ from zero, the shares of the heat are 82, 6, 5, 2, 0 and 2%, with 3% above 600. By branch, counted from the lowest at each wavevector, the first 6 carry 20, 22, 24, 4, 5 and 2%, and the other 48 together 23%.", "These are the 8 modes with the largest shares of the heat on this mesh of 350 wavevectors, each with its number of equivalent wavevectors, its frequency, speed and lifetime, and their joint share: branch 3 at q = (1/5, 0, 1/7), ×8, 28 cm⁻¹, 2.5 km/s, 0.45 ps, 5.3%; branch 3 at q = (0, 0, 1/7), ×2, 21 cm⁻¹, 2.8 km/s, 1.1 ps, 4.6%; branch 1 at q = (1/5, 0, 1/7), ×8, 11 cm⁻¹, 1.5 km/s, 1.0 ps, 4.3%; branch 3 at q = (1/5, 0, 0), ×4, 17 cm⁻¹, 2.2 km/s, 0.80 ps, 4.1%; branch 2 at q = (1/5, 0, 0), ×4, 9 cm⁻¹, 1.4 km/s, 1.7 ps, 3.7%; branch 2 at q = (1/5, 0, 1/7), ×8, 14 cm⁻¹, 1.6 km/s, 0.83 ps, 3.7%; branch 3 at q = (1/5, 1/5, 0), ×4, 23 cm⁻¹, 2.1 km/s, 0.59 ps, 2.4%; branch 2 at q = (0, 0, 1/7), ×2, 12 cm⁻¹, 1.6 km/s, 1.3 ps, 1.9%. The modes nearest Γ also stand for the longer waves that the mesh misses, so their shares, and those of the lowest frequencies, depend on the mesh. The four-phonon rates are sampled at random, so the lifetime and share of a mode that is scattered mostly that way can be far off.", "It would be 6% higher without four-phonon scattering, the same with one isotope of each element, and the same by relaxation times, which treat every collision as resisting the flow. Tunnelling between modes gives 96% of it, or 0.73 W/(m K), which is left out of the shares of the heat above. In grains of 100 nm, whose walls scatter every phonon, it is 0.76 W/(m K), or 100% as much. That includes 0.73 W/(m K) of tunnelling, which was calculated again with the walls' scattering added to the modes' widths. Of the heat in those grains, tunnelling aside, half is carried below 28 cm⁻¹ and nine tenths below 278, and the lowest three branches carry 66%. With tunnelling, the conductivity within such a grain is 0.69 W/(m K) along a, 0.69 along b and 0.89 along c. Tunnelling isn't calculated again for the mean values without four-phonon scattering and with one isotope of each element, but is held at 0.73 W/(m K).", "By the fitted force constants, the lowest optical mode at Γ is 43 cm⁻¹, moving the atoms mostly perpendicular to c, with 53% of its kinetic energy on Cs, 24% on As and 23% on F (10% on F3); and the lowest mode of the waves that double the cell, at q = (1/2, 1/2, 0), is 12 cm⁻¹, with 44% of its kinetic energy on F (16% on F2 and 15% on F3), 41% on As and 15% on Cs. Under 40 cm⁻¹ the fit can be off by tens of cm⁻¹, and can hide a weak instability. A mode can be low because its atoms are heavy, so these shares needn't show which atom is held most loosely.", "At 600 K its phonons are strongly damped. Heat then also shifts their frequencies, which is left out, and can change the value by a third or more.", "A separate calculation of its harmonic spectrum, by frozen waves, found no imaginary mode at its own wavevectors."]}, "run_times": {"this_property": ["Drawing of randomly displaced supercells: 3 s on 4 vCPUs (AMD EPYC).", "r²SCAN single point, 32 runs: from 14 s (90 atoms, 1 k-point) to 21 s (54 atoms, 4 k-points) on 4 vCPUs (AMD EPYC), summing to 9.2 min.", "r²SCAN single point, 50 runs: from 5 s (90 atoms, 2 k-points) to 22 s (90 atoms, 2×2×2 k-mesh) on 16 vCPUs (AMD EPYC), summing to 8.4 min.", "r²SCAN DFPT permittivity and Born charges with their ground state (18 atoms, 32 k-points, further k-points of its own for the field's response): 12 s on 16 vCPUs (AMD EPYC).", "phono3py and FourPhonon, phonon Boltzmann transport with three-phonon scattering and randomly sampled four-phonon processes, after a fit of force constants to given forces (18 atoms, 350 three-phonon q-points): 5.8 min on 16 vCPUs (AMD EPYC).", "Together these used 4.5 vCPU-hours."]}}